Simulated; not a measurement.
{"formula": "ScCrCl6", "space_group": "C2", "property": "relaxed structure and formation energy", "method": {"name": "r²SCAN+U+rVV10 (U = 1 eV on Cr)", "program": "dft", "known_error": "On oxides and halides with a U in our tests, it missed measured formation enthalpies by 0.03 eV per atom and volumes by 2% on average. Its competing phases and elements may have used any of our builds. Put on one zero, their energies agreed within 0.13 meV per atom in nine of ten, but about one magnetic run in fifty ended in another state."}, "notes": ["A learned potential took the relaxation's first steps, and DFT finished it. No distortion of lower symmetry was looked for, except any that an order of spins or orbitals brings, so the crystal may be unstable against one.", "The hull is built from a list of measured and predicted phases of these elements, in the same method. Most of those were relaxed by a learned potential and then loosely by DFT, which in a few left the potential's cell as it was.", "The energies of the metals with a U, and of O₂, F₂ and Cl₂, each have a shift that is fitted to measured formation enthalpies.", "A label such as Cl1 counts that element's sites, in the structure's order.", "Through its 6 Cl, Sc shares edges with 3 Cr. Through its 6 Cl, Cr shares edges with 3 Sc.", "Our list of phases has no other structure of this formula, so none was compared.", "In our tests on five chlorides and bromides, the gap in r²SCAN with a U was up to 1.5 eV too narrow.", "r²SCAN+U+rVV10 can choose the wrong magnetic order, or give one to a crystal that really has none."], "caution": "Some of these results are doubtful; see the notes after them.", "values": {"formation_energy_eV_per_atom": -1.918, "energy_above_hull_meV_per_atom": 9, "band_gap_eV": 2.82, "gap_is_direct": false, "least_direct_gap_eV": 2.91, "density_g_per_cm3": 2.69, "volume_Å3_per_atom": 23.94, "magnetic_order": "ferromagnetic", "kind_of_order_is_decided_in_this_method": false, "net_moment_μB_per_formula_unit": 3.0, "dimensions_of_bonding": 2, "is_polar": true, "nearest_neighbours_Å": {"Cr–Cl": 2.36, "Sc–Cl": 2.48}, "neighbours": {"Sc": "6 Cl (4 at 2.48 and 2 at 2.49 Å) [ScCl₆ octahedron, angles 83 to 93°]", "Cr": "6 Cl at 2.36 Å [CrCl₆ octahedron]", "Cl1": "1 Cr at 2.36 Å and 1 Sc at 2.48 Å (Cr–Cl–Sc 94°)", "Cl2": "1 Cr at 2.36 Å and 1 Sc at 2.48 Å (Cr–Cl–Sc 95°)", "Cl3": "1 Cr at 2.36 Å and 1 Sc at 2.49 Å (Cr–Cl–Sc 94°)"}, "shortest_distances_of_other_pairs_Å": {"Sc–Cr": 3.55}, "lowest_mixture_of_other_formulas": [{"formula": "CrCl3", "space_group": "R-3", "share_of_atoms": 0.5, "formation_energy_eV_per_atom": -1.428, "structure_is_from": "the Materials Project"}, {"formula": "ScCl3", "space_group": "R-3", "share_of_atoms": 0.5, "formation_energy_eV_per_atom": -2.426, "structure_is_from": "the Materials Project"}], "energy_above_that_mixture_meV_per_atom": 9}, "structure": {"cell": {"a": 6.162, "b": 10.659, "c": 6.172, "beta": 109.11}, "sites": [["Sc", "2a", 0, 0, 0], ["Cr", "2a", 0, 0.3329, 0], ["Cl", "4c", 0.2224, 0.1741, 0.2378], ["Cl", "4c", 0.2357, 0.3387, 0.7668], ["Cl", "4c", 0.2416, 0.486, 0.2353]], "relaxed_in": "r²SCAN+U+rVV10 (U = 1 eV on Cr)", "before_relaxation": {"source": "a calculated one from the Open Quantum Materials Database", "space_group": "C2", "cell": {"a": 6.228, "b": 10.775, "c": 6.412, "beta": 108.91}, "sites": [["Sc", "2a", 0, 0, 0], ["Cr", "2a", 0, 0.333, 0], ["Cl", "4c", 0.2164, 0.1748, 0.2279], ["Cl", "4c", 0.2331, 0.3412, 0.7747], ["Cl", "4c", 0.2422, 0.4829, 0.2269]]}}, "notes_on_the_results": {"notes": ["Another state ties with parallel spins, which are shown by convention.", "The lowest orders that were compared lie within 1 meV per magnetic atom of each other, so in this method the crystal would order only below about 10 K, if at all, unless other pairs of spins couple more strongly.", "The strongest bonds, judged by their lengths, form layers, and the shortest contact between those is Cl–Cl at 3.61 Å.", "The formation energy is relative to hcp Sc (ferromagnetic in r²SCAN+rVV10, unlike the real metal; the moments lower that metal by about 40 meV per Sc atom), Cr's fitted energy and Cl₂'s fitted energy.", "The magnetic order is undecided, since the lowest states are too close to rank with confidence.", "The gap depends on the order: in r²SCAN+U+rVV10 and on the same k-points, another state, with opposed spins and no net moment, has a gap that is 0.18 eV wider.", "Occupations of the d shells' natural orbitals, out of 1 for each spin, with U = 1 eV on Cr: Cr, majority 0.99 × 2, 0.98, 0.37 × 2 and minority 0.26 × 2, 0.08 × 3.", "The band gap is indirect, from a point near k = (0.17, 1, −0.07) to a point near k = (0.21, 1, 0.34). Both edges of the gap belong to the majority spin. The least direct gap within one spin lies at a point near k = (0.53, 0, −0.51). Here k is in the reciprocal axes of the conventional cell."]}, "run_times": {"relaxation_and_ground_state": ["The learned potential PET-OMat, first guess at the structure, which DFT may not use (8 atoms): 13 s on 4 vCPUs (AMD EPYC).", "r²SCAN+U+rVV10 single point, 10 runs: from 9 s (8 atoms, 32 k-points, light settings) to 15 s (16 atoms, 21 k-points, spin-polarised, light settings) on 4 vCPUs (AMD EPYC), summing to 1.9 min.", "r²SCAN+U+rVV10 single point, 2 runs (16 atoms, spin-polarised, light settings): 7 s (18 k-points) and 7 s (24 k-points) on 16 vCPUs (AMD EPYC).", "r²SCAN+U+rVV10 relaxation, 4 runs (spin-polarised): from 7 s (8 atoms, 60 k-points, 2 steps) to 20 s (8 atoms, 6×6×6 k-mesh, 2 steps) on 16 vCPUs (AMD EPYC), summing to 53 s.", "r²SCAN+U+rVV10 single point with band energies, 3 runs (8 atoms, 6×6×6 k-mesh, spin-polarised): from 13 s (bands at 46 k-points) to 40 s (bands at 84 k-points) on 16 vCPUs, summing to 77 s.", "Together these used 47 vCPU-minutes."]}}